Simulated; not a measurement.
{"step": "MoO2(acac)2* → MoO2(acac)* + acac*", "covered_by": "acac*, 2 in the cell, or 1.1 a nm²", "abbreviations": {"acac": "acetylacetonate, C5H7O2"}, "face": "Mo(110)", "about": "Part of a network of reactions for the thermal atomic layer deposition of Mo on itself. The slab was cut from the crystal at rev-vdW-DF2's lattice (a = 3.149 Å), and is 6.7 Å thick, with its lowest 50% of atoms held. In rev-vdW-DF2's tests of this slab with Cl, CO and an adatom, a finer k-mesh than the energies' moved an energy of adsorption by up to 0.03 eV (1.5%), a wider cell (where the site was the same) by 0.02 eV (0.8%), and more held layers by 0.02 eV (0.9%), where the percentages are of those energies' mean size. ", "method": "Plane-wave PAW DFT in our DFT code. rev-vdW-DF2 made the structures and vibrations, from starts that learned potentials proposed, and r²SCAN+rVV10, optB88-vdW and RPBE are single points on those structures. optB88-vdW is close kin to rev-vdW-DF2, so their agreement shows little. RPBE has no dispersion, so it binds large fragments too weakly, to the slab and to each other. A star marks what is adsorbed. Energies are electronic, with no zero-point energy unless they say so. PET-MAD ran with D3 dispersion. The slab is Mo100, with its lowest 50 atoms held, in a cell of 1.75 nm² by 27.5 Å, with a dipole correction. Its k-mesh is 2×2 shifted for structures and 3×3 for energies, which are extrapolated from a Gaussian smearing of 0.2 eV. Each energy had a search for lower electronic states. rev-vdW-DF2's also tested for a magnet, and the other methods have spin only where it found one. In a bond or a structure the slab's atoms are marked (s) and the layer's (l), and z is from the slab's highest atom under the layer alone. Atoms count as bonded within 1.22 times the sum of their covalent radii plus 0.1 Å, and hollows of different stacking aren't told apart. Wavenumbers are with the slab held still, so by the reduced mass the stretch of a bond to one of its atoms is too low, by up to about half where that atom is much the lighter. The layer is held still too, so the stretch of a heavy atom's bond to one of its light atoms can be several times too low. The layer's copies are spectators, and whatever the equation names is added to them. Every structure has that same count, which stay whole on the slab but are arranged anew, and its energy is taken against the layer alone, as its own search arranged it, which needn't be the lowest way. What is added can squeeze the spectators into the rest of a small cell, which can cost more than on a wide face at this coverage. Only a metal atom that is added, bare or in a complex, may bond to spectators, and not if one of its ligands is their like. Any other bond to one counts as another species, and so as another step. Whether such a layer would form, or last at a process's temperature, isn't tested here. Each reactant and product is at its lowest found, in a cell of its own with the whole layer. But MoO2(acac)2* was sought by landing the free molecule, so a lower form may lie behind a barrier. A path may pass through such a form, and the values still count from the given one.", "the_layer_alone_in_rev-vdW-DF2": {"copies_by_their_bonds": {"C to 1 Mo (×2); C to 2 Mo; O to 2 Mo (×2)": 2}}, "search": "The learned potential PET-MAD began 32 scans, tried tops in 64 further arrangements of the spectators, and refined the lowest. Another search began from a low pose of MoO2(acac)2* that DFT had relaxed. DFT tried only the lowest few paths, and a lower one may exist. Moves between sites, of the spectators too, are taken to be faster than the step.", "known_errors": ["Against 15 barriers of small molecules on Ru, Rh, Ir and NiAl, derived from measurements (three are those of functionals that match molecular beams, one of them RPBE), the mean absolute error was 0.41 eV (46% of the mean size) in rev-vdW-DF2, 0.50 (55%) in r²SCAN+rVV10, 0.35 (39%) in optB88-vdW and 0.16 (18%) in RPBE. On average rev-vdW-DF2 put the 7 from the gas 0.56 eV (77%) too low, the 5 splittings on the surface 0.29 eV (31%) too low and the 3 recombinations 0.28 eV (22%) too high. In rev-vdW-DF2, 29 differences between them of over 0.2 eV (0.87 on average) were 58% off, and 86% had the right sign. So rev-vdW-DF2 missed our pass mark (0.2 eV and 25%, with differences under 50% off and 85% right in sign). RPBE met it. Trends between faces are barely tested. No measured case had a halogen, a precursor or a large ligand, or was on Mo or a silicide.", "In all 26 whole reactions that were checked against tabulated enthalpies (of metal halides, carbonyls and RuO₄), all four methods put the way from the gaseous precursor to the film too far uphill, by a mean 1.6 to 1.9 eV a molecule (47% to 57% of the mean size). Their spread doesn't show this error, and how it's shared among the steps is unknown.", "That check is of clean faces. Among spectators only two values were checked, water's binding among O on Ru and CO's barrier to burning among O on Rh (with 0.44 of a layer, against the measured 0.5), and the mean absolute error was 0.18 eV (20% of the mean size) in rev-vdW-DF2, 0.33 (37%) in r²SCAN+rVV10, 0.18 (21%) in optB88-vdW and 0.27 (30%) in RPBE. These are too few for a pass.", "A lower arrangement may exist. A fragment that is no step's reactant has seldom had such a start.", "Of 161 random states and tops on covered faces, a search twice as long from another seed found one lower by over 0.1 eV for 29 (18%), by 1.12 eV at most, and only a higher one for 25. It found one for 1 of the 2 that had none.", "In 14 random cases with no spin in the narrower cells, VASP's r²SCAN+rVV10 gave the saddles' heights over their two ends within 0.008 eV of this program's on average (1.0% of their mean size), and 0.04 eV at worst."], "outcome": "The top is a saddle that was converged on DFT's forces, with a negative curvature along its mode. DFT relaxations from its two sides gave the structures before and after it. Those could stop at 0.05 eV/Å, so either may be a shelf and no true minimum.", "top_above_the_reactants_eV": {"covered": {"r²SCAN+rVV10": 0.58, "optB88-vdW": 0.52, "RPBE": 0.37}}, "top_above_the_free_molecule_eV": {"covered": {"r²SCAN+rVV10": -6.33, "optB88-vdW": -5.7, "RPBE": -1.92, "signs": "agree"}, "clean": {"rev-vdW-DF2": -5.96, "r²SCAN+rVV10": -6.57, "optB88-vdW": -5.92, "RPBE": -2.52}}, "rise_of_the_top_from_the_clean_face_eV": {"r²SCAN+rVV10": 0.24, "optB88-vdW": 0.21, "RPBE": 0.6, "signs": "agree"}, "entrance": "PET-MAD pressed the molecule through the layer onto the slab and lifted it off in several ways, and DFT relaxed only the highest point of the lowest one or two, with the height of its centre held and springs that keep its bonds from stretching far, which can raise it. A point whose layer then moved by over 0.8 Å is passed over, so the easiest way in may be lower. It lay 3.8 Å from the slab, and at -0.47 eV against the free molecule in rev-vdW-DF2. So no clear barrier over the gas was seen, but the potential may hide one further in. The layer moved by up to 0.6 Å in that relaxation, so a point further in may lie higher.", "rates": {"about": "By transition-state theory, at kT/h over the highest in free energy of the top and the two sides, with no tunnelling, diffusion or count of equivalent paths. Where two fragments meet, a constant is per site, and is to be multiplied by both coverages. The adsorbate's atoms vibrate harmonically on a rigid slab, with imaginary modes and those under 50 cm⁻¹ raised to that, which understates the entropy of what is loosely bound. They leave out the layer's own vibrations and the entropy of its arrangements. The products apart have no energy here, so no rise to them is counted.", "°C": [200, 300, 400], "forward": {"rev-vdW-DF2_zero_point_change_to_the_top_eV": -0.02, "rev-vdW-DF2_prefactor_over_the_top_at_300_°C_per_s": "8.0e+12", "log10_rate_constant_per_s": {"rev-vdW-DF2": [7.1, 8.1, 8.9], "r²SCAN+rVV10": [6.9, 8.0, 8.7], "optB88-vdW": [7.5, 8.5, 9.2], "RPBE": [9.1, 9.8, 10.3], "range": [2.2, 1.8, 1.6], "range_without_RPBE": [0.6, 0.5, 0.5]}}, "from_the_gas": {"about": "Of an ideal gas that is trapped at every collision, and then either leaves or takes this step, on 15 sites a nm². It assumes a free way to where the path begins, which may be a ready hole in the layer, so the real chance may be orders of magnitude lower.", "collisions_per_site_and_s_at_10_Pa": [4500.0, 4100.0, 3700.0], "log10_chance_per_collision_if_the_way_in_is_free": {"rev-vdW-DF2": [0.0, 0.0, 0.0], "r²SCAN+rVV10": [0.0, 0.0, 0.0], "optB88-vdW": [0.0, 0.0, 0.0], "RPBE": [0.0, 0.0, 0.0], "range": [0.0, 0.0, 0.0], "range_without_RPBE": [0.0, 0.0, 0.0]}}}, "in_rev-vdW-DF2": {"apart": {"MoO2(acac)2*": "Mo to 4 Mo; C to 1 Mo (×3); O to 3 Mo (×3); O to 2 Mo; O to 1 Mo"}, "along_the_path": {"before": {"eV_against_the_top_on_the_structures_mesh": -0.05, "parting_Mo1–O21_Å": 2.29, "bonded": "Mo to 4 Mo; C to 2 Mo; O to 2 Mo (×2); C to 1 Mo (×2); O to 3 Mo (×2)"}, "top": {"eV_against_the_top_on_the_structures_mesh": 0.0, "parting_Mo1–O21_Å": 2.67, "bonded": "Mo to 4 Mo; C to 2 Mo; O to 3 Mo (×3); C to 1 Mo (×2); O to 2 Mo"}, "after": {"eV_against_the_top_on_the_structures_mesh": -0.67, "parting_Mo1–O21_Å": 3.67, "bonded": "Mo to 4 Mo; C to 1 Mo (×2); O to 3 Mo (×3); C to 2 Mo; O to 2 Mo"}}, "at_the_top": {"bonds_to_the_slab_Å": {"Mo1–Mo(s)": [2.62, 2.67, 2.74, 2.97], "C20–Mo(s)": [2.33, 2.52], "O21–Mo(s)": [2.2, 2.3, 2.45], "C22–Mo(s)": [2.25], "C24–Mo(s)": [2.55], "O29–Mo(s)": [2.16, 2.18], "O30–Mo(s)": [2.12, 2.13, 2.18], "O31–Mo(s)": [2.08, 2.08, 2.21]}, "own_bonds_Å": {"C2–C6": 1.5, "Mo1–O7": 2.07, "C6–O7": 1.29, "C6–C8": 1.41, "C8–C10": 1.4, "C10–C11": 1.5, "Mo1–O15": 2.06, "C10–O15": 1.3, "C16–C20": 1.52, "C20–O21": 1.42, "C20–C22": 1.46, "C22–C24": 1.42, "C24–C25": 1.52, "C24–O29": 1.38, "Mo1–O30": 2.03, "Mo1–O31": 2.13}, "bader_charge_e": -3.22, "bader_charges_e": {"Mo1": 1.3, "C2": 0.02, "C6": 0.75, "O7": -1.15, "C8": -0.05, "C10": 0.71, "C11": 0.02, "O15": -1.14, "C16": 0.02, "C20": 0.22, "O21": -1.09, "C22": -0.19, "C24": 0.38, "C25": 0.01, "O29": -1.1, "O30": -1.11, "O31": -1.11}, "work_function_eV": {"the_layer_alone": 4.14, "with_it": 3.48}, "wavenumbers_cm-1": "15i 38 62 78 87 104 120 129 132 145 145 159 167 178 192 195 220 236 242 246 253 259 271 289 298 313 317 349 387 407 425 429 438 446 470 488 518 522 541 563 602 634 652 716 764 775 819 927 929 929 983 996 998 1003 1008 1011 1013 1040 1132 1170 1191 1262 1265 1338 1341 1347 1348 1357 1402 1404 1408 1412 1417 1423 1423 1432 1435 1487 1516 2892 2904 2935 2945 2970 2973 2995 2997 3002 3013 3033 3044 3055 3101", "to_the_nearest_spectators_Å": ["O30–C(l) 2.91", "O31–C(l) 3.04"], "structure_Å": "Mo1 0.00 0.00 1.89; C2 -3.65 -0.44 4.30; H3 -3.59 -1.44 4.76; H4 -4.25 -0.53 3.38; H5 -4.15 0.24 5.00; C6 -2.26 0.03 3.96; O7 -1.73 -0.51 2.92; C8 -1.61 0.97 4.78; H9 -2.16 1.36 5.64; C10 -0.26 1.31 4.65; C11 0.44 2.12 5.70; H12 -0.26 2.57 6.42; H13 1.04 2.91 5.23; H14 1.14 1.47 6.26; O15 0.49 0.93 3.67; C16 -0.52 4.56 2.89; H17 0.54 4.54 2.59; H18 -0.61 4.13 3.90; H19 -0.85 5.61 2.92; C20 -1.39 3.76 1.93; O21 -0.81 2.52 1.56; C22 -2.81 3.83 2.24; H23 -3.11 4.70 2.82; C24 -3.83 2.85 2.04; C25 -5.07 2.99 2.91; H26 -5.86 2.30 2.61; H27 -5.46 4.02 2.89; H28 -4.78 2.76 3.96; O29 -3.52 1.55 1.71; O30 0.09 -1.94 1.29; O31 1.93 0.61 1.26; Mo(s) 1.61 -1.19 0.02; Mo(s) 0.68 1.54 -0.12; Mo(s) -1.19 -1.13 -0.21; Mo(s) -2.01 1.33 0.15; Mo(s) -0.26 4.01 -0.10; Mo(s) -2.99 4.16 0.02; Mo(s) -4.70 1.45 -0.10; Mo(s) -0.20 -3.70 0.03; Mo(s) 3.38 1.39 -0.01; C(l) -1.75 -4.10 1.93; C(l) 4.36 0.18 3.04"}}, "doubts": ["Some of these results are doubtful; see the notes after them."], "notes_on_the_results": {"doubts": ["MoO2(acac)2* had the program's warning on its electronic state: density in vacuum."]}, "run_times": ["a search for a fragment's layers with the learned potential PET-MAD (212 atoms): 4,289 s on 16 vCPUs (AMD EPYC).", "anneals by molecular dynamics, and relaxations with a learned potential, and not DFT (128 atoms): 132 s on one shared H100.", "relaxations with a learned potential, and not DFT (128 atoms): 2 s on one shared H100.", "rev-vdW-DF2 relaxation of a slab in our DFT code, 5 runs (128 atoms): 343 to 654 s each on 16 vCPUs (AMD EPYC, Intel Xeon).", "a run of our DFT code that needed more memory, 2 runs (128 to 159 atoms): 358 to 416 s each on 16 vCPUs (AMD EPYC, Intel Xeon).", "rev-vdW-DF2 single point on a slab in our DFT code, with a search for lower electronic states, 2 runs (128 to 159 atoms): 346 to 438 s each on 32 vCPUs (AMD EPYC, Intel Xeon).", "a search for a fragment's poses with the learned potential PET-MAD (131 atoms): 2,301 s on 16 vCPUs (AMD EPYC).", "a search for a step's saddles with the learned potential PET-MAD, 3 runs (131 to 159 atoms): 2,277 to 5,089 s each on 16 vCPUs (AMD EPYC, Intel Xeon).", "a search for a fragment's poses among spectators with the learned potential PET-MAD (159 atoms): 2,742 s on 16 vCPUs (Intel Xeon).", "rev-vdW-DF2 search for a saddle and its ends in our DFT code, with the learned potential PET-MAD choosing the steps, 2 runs (159 atoms): 3,575 to 28,333 s each on 16 vCPUs (AMD EPYC, Intel Xeon).", "r²SCAN+rVV10 single point on a slab in our DFT code, with a search for lower electronic states, 2 runs (128 to 159 atoms): 421 to 1,122 s each on 16 vCPUs (AMD EPYC, Intel Xeon).", "optB88-vdW single point on a slab in our DFT code, with a search for lower electronic states, 2 runs (128 to 159 atoms): 195 to 292 s each on 16 vCPUs (AMD EPYC).", "RPBE single point on a slab in our DFT code, with a search for lower electronic states, 2 runs (128 to 159 atoms): 145 to 200 s each on 16 vCPUs (AMD EPYC).", "rev-vdW-DF2 single point on a slab in our DFT code, with a search for lower electronic states (128 atoms): 111 s on 16 vCPUs (AMD EPYC).", "rev-vdW-DF2 force constants of an adsorbate by finite differences in our DFT code, 6 runs (159 atoms): 1,544 to 3,225 s each on 16 vCPUs (AMD EPYC, Intel Xeon)."]}